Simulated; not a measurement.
{"series": "Loss of C6H6 from M(C6H6)(CO)3 as a neutral molecule, in the gas", "what_changes": "the central atom, M", "about": "These values are gathered from the members' own records, and the series may have further members that aren't given here. A pair of members is compared in the methods that have both. The methods disagree on it if two put it in opposite orders, each by more than any stated margin, and it's otherwise too close to tell if one is within that margin. Signs are counted likewise. A percentage is null where the mean size is within the margin. Agreement between methods doesn't show that they're right.", "quantities": [{"quantity": "the reaction's enthalpy at 298 K, in kJ/mol", "methods_and_checks": ["Single points, in Gaussian bases, on PBE0-D3(BJ) structures, with shared vibrational and spin–orbit terms. CCSD(T) is in a triple-zeta basis, with MP2's correction to quadruple zeta. A member may never have been made. The check that follows covers only the members that are marked as within it. On 25 measured binding enthalpies of neutral ligands (mostly CO on transition metals, and amines and ethers on group 13), ωB97M-V is off by a mean of 13 kJ/mol (12%), and misses the marks that were set beforehand."], "members": [{"member": "Cr(C6H6)(CO)3", "note": "ωB97M-V's reaction energy is 95 kJ/mol below CCSD(T)'s 371 (both electronic), so the main value is unsure. The methods disagree on the spin of Cr(CO)3: the singlet is lower in r²SCAN-D4 and ωB97M(2). Every value is for the quintet. The DFT code warned of Cr(C6H6)(CO)3 in CCSD(T) (failed full ci check), so that method's value is less sure. Its own record has more doubts.", "ωB97M-V": 264.0, "PBE0-D3(BJ)": 264.3, "r²SCAN-D4": 308.3, "ωB97M(2)": 442.3, "CCSD(T)": 358.6}, {"member": "Mo(C6H6)(CO)3", "ωB97M-V": 260.1, "PBE0-D3(BJ)": 250.0, "r²SCAN-D4": 243.7, "ωB97M(2)": 292.8, "CCSD(T)": 277.7}, {"member": "W(C6H6)(CO)3", "ωB97M-V": 330.4, "PBE0-D3(BJ)": 317.2, "r²SCAN-D4": 307.9, "ωB97M(2)": 359.4, "CCSD(T)": 330.5}], "agreement": {"margin": 4.0, "all methods": {"on_each_member's_sign": {"agree": 3, "disagree": 0}, "on_each_pair's_order": {"agree": 1, "disagree": 1, "too_close_to_tell": 1}}, "PBE0-D3(BJ) against ωB97M-V": {"on_each_member's_sign": {"agree": 3, "disagree": 0}, "on_each_pair's_order": {"agree": 2, "disagree": 0, "too_close_to_tell": 1}, "mean_difference": -7.67, "mean_absolute_difference_as_percent_of_the_mean_size": 2.8, "mean_absolute_difference_in_changes_between_members_as_percent_of_their_mean_size": 19.2}, "r²SCAN-D4 against ωB97M-V": {"on_each_member's_sign": {"agree": 3, "disagree": 0}, "on_each_pair's_order": {"agree": 1, "disagree": 0, "too_close_to_tell": 2}, "mean_difference": 1.8, "mean_absolute_difference_as_percent_of_the_mean_size": 9.7, "mean_absolute_difference_in_changes_between_members_as_percent_of_their_mean_size": 95.0}, "ωB97M(2) against ωB97M-V": {"on_each_member's_sign": {"agree": 3, "disagree": 0}, "on_each_pair's_order": {"agree": 1, "disagree": 1, "too_close_to_tell": 1}, "mean_difference": 80.0, "mean_absolute_difference_as_percent_of_the_mean_size": 28.1, "mean_absolute_difference_in_changes_between_members_as_percent_of_their_mean_size": 212.4}, "CCSD(T) against ωB97M-V": {"on_each_member's_sign": {"agree": 3, "disagree": 0}, "on_each_pair's_order": {"agree": 1, "disagree": 1, "too_close_to_tell": 1}, "mean_difference": 37.4, "mean_absolute_difference_as_percent_of_the_mean_size": 13.1, "mean_absolute_difference_in_changes_between_members_as_percent_of_their_mean_size": 134.4}}}]}